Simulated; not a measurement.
{"formula": "SrAl4O7", "space_group": "Pmn2_1", "property": "spin–orbit splittings at the band edges", "method": {"name": "r²SCAN with spin–orbit coupling", "program": "dft", "known_error": "In our tests on 11 semiconductors with no atom heavier than tellurium, r²SCAN's split-off energies were typically 5% under the measured ones (in Carrier and Wei, arXiv:cond-mat/0403409), while its gaps are usually too narrow, and its spin splittings have had only one test against measurement (Sakano et al., arXiv:1205.3005)."}, "notes": ["The bands, and so the gap, were made self-consistent with spin–orbit coupling, with no atom moved.", "Coordinates of k are in the reciprocal axes of the conventional cell.", "The remaining notes are on the crystal's structure and ground state.", "The gap in r²SCAN is typically 20 to 30% too narrow, by our tests."], "structure": {"cell": {"a": 12.759, "b": 5.13, "c": 4.879}, "sites": [["Sr", "2a", 0, 0.1382, 0], ["Al", "4b", 0.1186, 0.6739, 0.4429], ["Al", "4b", 0.249, 0.1751, 0.4315], ["O", "2a", 0, 0.794, 0.327], ["O", "4b", 0.1312, 0.7431, 0.7907], ["O", "4b", 0.1349, 0.3459, 0.3608], ["O", "4b", 0.2235, 0.8589, 0.2882]], "relaxed_in": "r²SCAN", "starting_structure": "a calculated one from the Alexandria database"}, "values": {"r²SCAN_gap_without_the_coupling_eV": 4.79, "r²SCAN_gap_with_the_coupling_eV": 4.78, "valence_top_at": "zone-boundary point k = (0.5, 0.5, 0.5)", "conduction_bottom_at": "Γ", "valence_spin_splitting_meV": 0, "valence_spin_splitting_coefficient_α_eV_Å": "under 0.05", "conduction_spin_splitting_meV": 0, "conduction_spin_splitting_coefficient_α_eV_Å": "under 0.05"}, "measured": ["Measured on SrAl4O7 (C2/c): optical gap 5.11 eV (powder, doped with 15% Dy3+, combustion synthesis, UV absorption)."], "ground_state": {"method": "r²SCAN", "program": "dft", "energy_above_hull_meV_per_atom": 81, "magnetic_order": "none"}, "notes_on_the_results": {"notes": ["Without the coupling, neither edge is a threefold level that lies clear of the other bands, so no split-off energy is given.", "Spins at the valence edge: the band's two branches lie within 1 meV of each other. Near the zone-boundary point k = (0.5, 0.5, 0.5) they have no splitting that is linear in k, or one with a coefficient under 0.05 eV Å. The fit gives about 0.011, which is too small to be resolved here.", "Spins at the conduction edge: the band's two branches lie within 1 meV of each other. Near Γ they have no splitting that is linear in k, or one with a coefficient under 0.05 eV Å. The fit gives about 0.013, which is too small to be resolved here.", "The remaining notes are on the crystal's structure and ground state.", "Another structure of this formula, a measured one (COD 9007445) in space group C2/c, lies 68 meV per atom below the crystal."]}, "run_times": {"this_property": ["r²SCAN+SOC single point with band energies (24 atoms, 32 k-points, with a search for the band edges over many further k-points): 86 s on 16 vCPUs (AMD EPYC)."]}}